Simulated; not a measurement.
{"formula": "CsAlP2Se2S5", "space_group": "C2", "property": "electric field gradients and quadrupole couplings", "method": {"name": "r²SCAN+rVV10", "program": "dft", "known_error": "In our tests on 74 crystals, 83 quadrupole couplings of various elements lay typically 10% from the measured ones, and within 25% four times in five, though small ones can be far off."}, "notes": ["The gradients are for atoms at rest. Vzz is the tensor's principal value of largest size. A coupling is the size of eQVzz/h, for the isotope's tabulated quadrupole moment Q (Stone, IAEA, INDC(NDS)-0833, 2021). A site's number counts its element's sites in the structure's order.", "The remaining notes are on the crystal's structure and ground state.", "The gap in r²SCAN+rVV10 is typically 20 to 30% too narrow, by our tests."], "values": {"sites": {"Cs": {"Vzz_1e21_V_per_m2": 7.76, "asymmetry": 0.32, "isotope": "133Cs", "quadrupole_coupling_size_MHz": 0.643, "highest_NQR_line_MHz": 0.136}, "Al": {"Vzz_1e21_V_per_m2": -0.91, "asymmetry": 0.31, "Vzz_axis": "at 16° to its shortest bond (to S)", "isotope": "27Al", "quadrupole_coupling_size_MHz": 3.22, "highest_NQR_line_MHz": 0.949}, "P": {"Vzz_1e21_V_per_m2": 3.29, "asymmetry": 0.25}, "Se": {"Vzz_1e21_V_per_m2": 46.9, "asymmetry": 0.38}, "S1": {"Vzz_1e21_V_per_m2": -20.4, "asymmetry": 0.62, "isotope": "33S", "quadrupole_coupling_size_MHz": 34.3, "highest_NQR_line_MHz": 18.2}, "S2": {"Vzz_1e21_V_per_m2": 18.5, "asymmetry": 0.37, "isotope": "33S", "quadrupole_coupling_size_MHz": 31.0, "highest_NQR_line_MHz": 15.8}, "S3": {"Vzz_1e21_V_per_m2": 18.9, "asymmetry": 0.38, "isotope": "33S", "quadrupole_coupling_size_MHz": 31.7, "highest_NQR_line_MHz": 16.2}}}, "structure": {"cell": {"a": 8.661, "b": 9.902, "c": 6.72, "beta": 95.25}, "sites": [["Cs", "2a", 0, 0, 0], ["Al", "2b", 0, 0.5942, 0.5], ["P", "4c", 0.199, 0.2373, 0.5729], ["Se", "4c", 0.1327, 0.415, 0.7343], ["S", "2b", 0, 0.1106, 0.5], ["S", "4c", 0.1685, 0.6146, 0.2385], ["S", "4c", 0.1791, 0.76, 0.6672]], "relaxed_in": "r²SCAN+rVV10", "starting_structure": "a calculated one from the Open Quantum Materials Database"}, "ground_state": {"method": "r²SCAN+rVV10", "program": "dft", "energy_above_hull_meV_per_atom": 7, "magnetic_order": "none"}, "notes_on_the_results": {"notes": ["By Löwdin's projections, Al's p orbital along the axis of Vzz holds 0.57 electrons, and the two across it 0.57 each on average. These counts move charge from anions to cations, so they compare only between sites with like neighbours, and to about 0.03 electron. In our tests an imbalance of under 0.2 electron followed the gradient poorly."]}, "run_times": {"this_property": ["r²SCAN+rVV10 single point with electric field gradients (11 atoms, 150 k-points): 15 s on 16 vCPUs (Intel Xeon).", "r²SCAN+rVV10 single point (11 atoms, 150 k-points): 22 s on 16 vCPUs (Intel Xeon).", "Together these used 9.9 vCPU-minutes."]}}